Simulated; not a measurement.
{"formula": "PtSi3P2", "space_group": "P1", "property": "orbital make-up of the electronic states", "method": {"name": "r²SCAN, with Löwdin's projections of the states", "program": "our DFT code", "known_error": "In our tests on 61 crystals, our DFT code and VASP agreed within 0.05 eV on a centre and 1 point on a share nine times in ten, but another choice of orbitals often changes a share by 10 to 60% of itself, and typically moves a centre by 0.1 eV, or by 0.3 for an early metal's d and 0.7 for a metal's p."}, "notes": ["Our DFT code projects the states on free atoms' orbitals, made orthogonal by Löwdin's method, and our own script averages over energy, so counts and shares are approximate.", "A shell's centre is the mean energy of the middle 80% of its filled states, over all its element's atoms, and its marks are the means around their 10% and 90% points. Its count includes its share of the bonds, so a formally empty shell has one too.", "Energies are from the valence-band top, and states are counted down to −12 eV, or −17 for Si 3p and P 3p. A shell may have gaps between its marks, so its centre is a mean and needn't be a level. Weight in a distant band can pull a mark far out, and the centre too.", "The shares of the highest filled and the lowest empty state are means over any states that are degenerate with them. Those within 0.3 eV can differ, since a flatter band nearby can outweigh that state.", "These states are calculated without spin–orbit coupling, which would split Pt 5d."], "caution": "Some of these results are doubtful; see the notes after them.", "structure": {"cell": {"a": 4.867, "b": 5.502, "c": 8.104, "alpha": 91.51, "beta": 93.48, "gamma": 108.03}, "sites": [["Pt", "1a", 0, 0, 0], ["Pt", "1a", 0.1471, 0.283, 0.442], ["Si", "1a", 0.2045, 0.7375, 0.8379], ["Si", "1a", 0.3245, 0.0389, 0.2457], ["Si", "1a", 0.5012, 0.3093, 0.6743], ["Si", "1a", 0.7083, 0.6156, 0.1107], ["Si", "1a", 0.8134, 0.2471, 0.1961], ["Si", "1a", 0.8156, 0.8932, 0.5152], ["P", "1a", 0.339, 0.403, 0.9204], ["P", "1a", 0.4431, 0.682, 0.3273], ["P", "1a", 0.6424, 0.9779, 0.7593], ["P", "1a", 0.9427, 0.5555, 0.6046]], "relaxed_in": "r²SCAN", "starting_structure": "a calculated one from the Materials Project"}, "values": {"filled_shells": {"Pt 5d": {"electrons_per_atom": 8.8, "centre_eV": -4.54, "lower_mark_eV": -6.7, "upper_mark_eV": -2.6}, "Si 3p": {"electrons_per_atom": 2.6, "centre_eV": -4.26, "lower_mark_eV": null, "upper_mark_eV": -1.0}, "P 3p": {"electrons_per_atom": 3.6, "centre_eV": -4.3, "lower_mark_eV": -8.4, "upper_mark_eV": -1.4}}, "shares_within_0.3_eV_of_the_valence_band_top_percent": {"Si 3p": 51, "P 3p": 29, "Pt 5d": 4, "the rest": 16}, "shares_within_0.3_eV_of_the_conduction_band_bottom_percent": {"Si 3p": 25, "Pt 5d": 24, "P 3p": 11, "the rest": 40}, "shares_of_the_highest_filled_state_percent": {"Si 3p": 49, "P 3p": 32, "Pt 5d": 3, "the rest": 16}, "shares_of_the_lowest_empty_state_percent": {"Pt 5d": 26, "Si 3p": 22, "P 3p": 10, "the rest": 41}}, "ground_state": {"method": "r²SCAN", "program": "our DFT code", "energy_above_hull_meV_per_atom": 0, "magnetic_order": "none"}, "notes_on_the_results": {"notes": ["Part of Si 3p lies far down, among the s bands, which pull its lower mark down to −10.5 eV, so that isn't given as a value.", "The rest of the states lies in shells that aren't named, such as most elements' outer s, or in no orbital, as between the atoms. At the conduction-band bottom it is so large that the named shells are a poor description. Most metals' empty p shells aren't projected on, so their neighbours' counts and shares take in part of that weight.", "The remaining notes are on the crystal's structure and ground state.", "At its size, the gap in r²SCAN is typically 20 to 40% too narrow, by our tests, and can be under half the real one."]}, "run_times": {"this_property": ["Our DFT code, r²SCAN single point with density of states (12 atoms, 168 k-points, 924-point k-mesh for the density of states): 88 s on 16 vCPUs (Intel Xeon)."]}}